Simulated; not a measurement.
{"material": "amorphous Si₀.₆Er₀.₄O₁.₈ on monolayer MoS₂", "family": "amorphous insulators on monolayer channels", "design": {"channel": "MoS2", "host": "Si", "guest": "Er", "share": 0.4, "nitrogen": 0}, "what": "one periodic stack of amorphous Si₀.₆Er₀.₄O₁.₈ and monolayer MoS₂, with two interfaces", "formula": "Er18Mo12H8O85S24Si27", "method": "A stack is periodic, with one perfect trigonal prismatic sheet of 12 formula units between the two faces of a film of the insulator. The film was melted and quenched alone by the learned potential PET-MAD, with every mass set to 25 u, and four hydrogens on each face, which extra anions balance (two H₂O in an oxide). Restraints kept it within 21 Å, the anions apart, and each hydrogen on an anion near its face. That potential, with D3's dispersion, laid the sheet on the film and set the stack's height. Then r²SCAN+rVV10 relaxed its atoms for up to about eight steps at Γ, and r²SCAN at one other k-point lined up the sheet and the film's middle by the potentials at their atoms. The insulator's edges are medians over 6 cells of the glass alone, which PET-MAD quenched and r²SCAN relaxed. They are from PBE0 with 1/ε∞ of exact exchange, in one snapshot of PET-MAD's zero-point and 300 K vibrations. The sheet is cut from the 2H crystal, as r²SCAN+rVV10 relaxes that. Its edges are the free sheet's in HSE06, each moved as spin–orbit coupling moves r²SCAN's. The code is our DFT code, but for the crystal, the spin–orbit shifts and the glass's ε∞, which are VASP's.", "check_against_measurements": {"summary": "This method failed its check, against 20 barriers for holes by photoemission on MoS₂ and WS₂ of one or more layers. A change of insulator was 1.31 eV off (root mean square), where 0.5 was allowed and predicting no change gives 1.28. The values were 1.0 eV off, and the worst, one each of TiO₂ and ZnO, 2.5 eV. Three changes of channel on silica were 0.95 eV off, against 0.57. Six conduction edges by internal photoemission were from 0.4 eV too low to 1.4 eV too high. These figures are from before hydrogen was tethered to the anions in the melt. The channel's gap, which the barrier for electrons subtracts, is unchecked, as are the density, the permittivity and the bonds.", "properties": {}}, "known_limit": "Where our DFT code holds a lanthanide's 4f shell in the core, it uses pslibrary's PAW files with an added f projector. That projector was set by agreement with VASP, so a repeat in VASP isn't wholly independent.", "caveats": ["The barriers rest on the dipoles of the film's faces, which the potential and the assumed amount of hydrogen set, and the standard errors leave that out. The potential feels no long-range field, and nothing keeps a film unpolarised. So a stack's barriers are for the film's middle, between faces whose own can differ by 2 eV. An insulator that is grown on a sheet may meet it quite differently, and its screening of the sheet's gap isn't included.", "A stack has a gap if r²SCAN gives it over 0.3 eV at its one k-point. The others are averaged in, and the mean is unsound if they are the majority.", "The learned potential treated Er as Y. DFT has Er with its 4f shell in the core, so the edges leave out any 4f levels.", "By our own rule, a cell is partly crystallised if its cations' strongest Bragg peak is over half a perfect crystal's. Glassy ones have 0.15 to 0.4 of it, and some lie between.", "The hybrid's gaps of these glasses can miss those of real films by about 2 eV either way. Silica's is 9.9 eV against a measured 8.9 (Afanas'ev and Stesmans, 2000).", "The quick quench leaves defects in some films, such as molecules of water, or silicon with under four anions."], "against_photoemission": "This very pair wasn't compared. In the check's SiO₂ on monolayer MoS₂, the insulator's conduction edge over the channel's valence edge is 1.41 eV above one group's measured value. In the check's SiO₂ on multilayer MoS₂, the insulator's conduction edge over the channel's valence edge is 0.97 eV above one group's measured value. This design may miss by another amount.", "this_stack": {"electron_barrier_ev": 3.202, "hole_barrier_ev": 2.18, "r2scan_gap_at_one_k_point_ev": 2.139}, "mean_of_all_stacks": {"electron_barrier_ev": 2.785, "hole_barrier_ev": 2.605, "percent_with_a_gap": 100.0}, "partly_crystallised": false, "strongest_bragg_peak_of_the_cations": 0.16, "closest_pair_across_without_hydrogen": {"atoms": "S–O", "angstrom": 3.13}, "hydrogens_on_no_anion": 0, "oxygens_with_two_or_more_hydrogens": 0, "silicons_with_under_four_anions": 0, "quench_ps": 14.4, "structure_from_learned_potential": {"lattice_angstrom": [[11.0, 0.0, 0.0], [-5.5, 9.526, 0.0], [0.0, 0.0, 27.165]], "sites_fractional": [["Mo", 0.1631, 0.6647, 0.0628], ["S", 0.8303, 0.3307, 0.0055], ["S", 0.83, 0.3321, 0.1201], ["Mo", 0.3302, 0.9978, 0.0619], ["S", 0.9974, 0.6643, 0.005], ["S", 0.9964, 0.6651, 0.1196], ["Mo", 0.1635, 0.165, 0.0619], ["S", 0.8297, 0.8318, 0.0053], ["S", 0.8305, 0.8311, 0.1194], ["Mo", 0.3299, 0.4971, 0.0628], ["S", 0.9963, 0.1651, 0.0052], ["S", 0.9981, 0.1651, 0.1199], ["Mo", 0.4963, 0.8308, 0.0628], ["S", 0.1627, 0.4972, 0.0067], ["S", 0.1633, 0.498, 0.1201], ["Mo", 0.4955, 0.33, 0.0615], ["S", 0.1635, 0.9979, 0.0047], ["S", 0.1634, 0.9983, 0.1182], ["Mo", 0.6625, 0.6635, 0.0623], ["S", 0.3296, 0.3319, 0.0047], ["S", 0.3302, 0.3304, 0.1193], ["Mo", 0.8311, 0.9989, 0.0629], ["S", 0.4956, 0.6636, 0.0055], ["S", 0.4966, 0.664, 0.12], ["Mo", 0.6634, 0.1653, 0.0629], ["S", 0.3298, 0.8302, 0.0053], ["S", 0.3297, 0.832, 0.1197], ["Mo", 0.83, 0.4976, 0.0623], ["S", 0.4975, 0.1639, 0.0048], ["S", 0.4956, 0.1649, 0.1193], ["Mo", 0.997, 0.8309, 0.0619], ["S", 0.6634, 0.4979, 0.0047], ["S", 0.6612, 0.4955, 0.1189], ["Mo", 0.9961, 0.3306, 0.0631], ["S", 0.6644, 0.9994, 0.0063], ["S", 0.6636, 0.9986, 0.1202], ["O", 0.0978, 0.2709, 0.8579], ["Er", 0.1672, 0.6083, 0.2952], ["O", 0.786, 0.059, 0.7478], ["O", 0.0959, 0.3443, 0.5433], ["Si", 0.6245, 0.9523, 0.7612], ["O", 0.6729, 0.2901, 0.7371], ["Si", 0.1828, 0.3373, 0.8038], ["Si", 0.3138, 0.5766, 0.6217], ["O", 0.1869, 0.6356, 0.3728], ["O", 0.7156, 0.5381, 0.6121], ["Si", 0.929, 0.0051, 0.4043], ["Si", 0.031, 0.4113, 0.5797], ["Si", 0.8028, 0.8696, 0.3053], ["Si", 0.2091, 0.0862, 0.3659], ["O", 0.7399, 0.7078, 0.3271], ["O", 0.5855, 0.8032, 0.7391], ["O", 0.6697, 0.8765, 0.2824], ["Er", 0.874, 0.9201, 0.5664], ["Si", 0.5196, 0.1563, 0.7385], ["O", 0.5533, 0.0552, 0.4059], ["Si", 0.9122, 0.2959, 0.2896], ["Si", 0.0331, 0.9335, 0.78], ["O", 0.27, 0.4318, 0.3862], ["O", 0.6633, 0.1812, 0.5806], ["O", 0.5244, 0.0081, 0.7381], ["Er", 0.2648, 0.2615, 0.5532], ["O", 0.433, 0.708, 0.5881], ["O", 0.5998, 0.5802, 0.4156], ["O", 0.3871, 0.6851, 0.2852], ["O", 0.8427, 0.2879, 0.8068], ["O", 0.3303, 0.443, 0.6043], ["O", 0.0357, 0.9818, 0.7216], ["Si", 0.0826, 0.885, 0.278], ["Er", 0.5373, 0.8299, 0.661], ["Er", 0.8095, 0.5461, 0.2836], ["O", 0.8382, 0.8132, 0.4156], ["O", 0.935, 0.8904, 0.2716], ["Si", 0.5165, 0.8006, 0.8537], ["O", 0.6856, 0.7628, 0.5245], ["O", 0.3606, 0.1299, 0.5938], ["O", 0.8377, 0.0105, 0.4503], ["Si", 0.7871, 0.4506, 0.4183], ["O", 0.5398, 0.9429, 0.4847], ["O", 0.2153, 0.4972, 0.8013], ["O", 0.7575, 0.2242, 0.4739], ["Er", 0.6997, 0.6915, 0.7861], ["O", 0.0769, 0.6291, 0.8357], ["Si", 0.5148, 0.8192, 0.3122], ["O", 0.6947, 0.7547, 0.6302], ["O", 0.7409, 0.4741, 0.4721], ["O", 0.0679, 0.3589, 0.3205], ["O", 0.4235, 0.1459, 0.6913], ["O", 0.0467, 0.7237, 0.2826], ["O", 0.0415, 0.7925, 0.7753], ["O", 0.4373, 0.1618, 0.7868], ["O", 0.9484, 0.7742, 0.5436], ["Er", 0.5572, 0.5926, 0.5711], ["Si", 0.0948, 0.5806, 0.4236], ["Er", 0.4424, 0.9876, 0.552], ["Er", 0.4959, 0.3492, 0.4489], ["O", 0.2232, 0.8545, 0.5409], ["Si", 0.8397, 0.3556, 0.7539], ["O", 0.8207, 0.6216, 0.8273], ["O", 0.6013, 0.3444, 0.2864], ["O", 0.1372, 0.4782, 0.4556], ["O", 0.7147, 0.6253, 0.711], ["O", 0.0657, 0.2271, 0.7669], ["O", 0.941, 0.4805, 0.5583], ["Er", 0.5591, 0.1619, 0.3372], ["O", 0.3238, 0.3242, 0.8032], ["Si", 0.2906, 0.4916, 0.4433], ["Er", 0.9471, 0.1645, 0.6925], ["Si", 0.1345, 0.2991, 0.3613], ["O", 0.9349, 0.4547, 0.4145], ["O", 0.9196, 0.1964, 0.2465], ["O", 0.0865, 0.0696, 0.5207], ["Er", 0.0926, 0.8877, 0.4872], ["Er", 0.0622, 0.7114, 0.5893], ["Si", 0.0442, 0.9316, 0.6664], ["O", 0.1874, 0.9286, 0.6541], ["O", 0.7441, 0.0334, 0.6404], ["O", 0.1353, 0.7291, 0.4477], ["O", 0.9141, 0.5249, 0.7575], ["O", 0.3535, 0.6286, 0.6766], ["Si", 0.9572, 0.6364, 0.8016], ["Er", 0.9525, 0.2257, 0.4807], ["O", 0.7596, 0.6052, 0.2196], ["O", 0.1972, 0.527, 0.8936], ["Si", 0.3243, 0.1798, 0.8186], ["O", 0.6452, 0.3273, 0.3954], ["O", 0.0178, 0.0372, 0.6331], ["O", 0.1681, 0.0497, 0.8098], ["O", 0.7739, 0.2224, 0.3215], ["O", 0.1845, 0.1995, 0.3353], ["O", 0.9339, 0.7654, 0.651], ["O", 0.4252, 0.9494, 0.6328], ["Er", 0.7015, 0.3824, 0.5478], ["O", 0.9195, 0.3296, 0.7099], ["O", 0.9284, 0.2819, 0.6167], ["O", 0.6225, 0.9502, 0.822], ["O", 0.8268, 0.582, 0.3783], ["O", 0.8722, 0.9871, 0.3479], ["O", 0.3549, 0.7553, 0.8391], ["Si", 0.782, 0.1431, 0.5958], ["Er", 0.8806, 0.1228, 0.8211], ["O", 0.9461, 0.4493, 0.269], ["O", 0.3575, 0.182, 0.877], ["Si", 0.209, 0.6059, 0.8406], ["O", 0.3121, 0.3796, 0.4749], ["O", 0.1534, 0.5485, 0.6093], ["Er", 0.6346, 0.7985, 0.4545], ["O", 0.4557, 0.9294, 0.3199], ["O", 0.5431, 0.7944, 0.37], ["O", 0.1894, 0.9712, 0.2337], ["Er", 0.3852, 0.8318, 0.405], ["O", 0.3975, 0.6569, 0.4503], ["O", 0.5006, 0.1585, 0.4899], ["O", 0.5066, 0.3926, 0.5329], ["O", 0.1739, 0.9601, 0.3276], ["O", 0.5487, 0.8553, 0.9106], ["O", 0.0192, 0.1994, 0.4024], ["O", 0.5591, 0.687, 0.8419], ["O", 0.8295, 0.0896, 0.5479], ["O", 0.889, 0.9134, 0.803], ["Si", 0.7558, 0.6584, 0.6552], ["Si", 0.5996, 0.1048, 0.4617], ["Si", 0.743, 0.668, 0.3856], ["O", 0.0863, 0.0124, 0.4097], ["Si", 0.3553, 0.047, 0.6437], ["O", 0.3624, 0.1556, 0.389], ["H", 0.8332, 0.1101, 0.2411], ["H", 0.1565, 0.9661, 0.2005], ["H", 0.5385, 0.3466, 0.2623], ["H", 0.7694, 0.6832, 0.2008], ["H", 0.5053, 0.9073, 0.9219], ["H", 0.1798, 0.563, 0.9234], ["H", 0.124, 0.3454, 0.8826], ["H", 0.4423, 0.2618, 0.8887]]}, "structure_after_r2scan": {"lattice_angstrom": [[11.0, 0.0, 0.0], [-5.5, 9.526, 0.0], [0.0, 0.0, 27.165]], "sites_fractional": [["Mo", 0.1441, 0.6966, 0.0701], ["S", 0.8104, 0.3625, 0.013], ["S", 0.8106, 0.3632, 0.1283], ["Mo", 0.311, 0.0292, 0.07], ["S", 0.9769, 0.6957, 0.0126], ["S", 0.9777, 0.6962, 0.1276], ["Mo", 0.1437, 0.1964, 0.0701], ["S", 0.8102, 0.8626, 0.0126], ["S", 0.8104, 0.8621, 0.1278], ["Mo", 0.3109, 0.5294, 0.0704], ["S", 0.9769, 0.1963, 0.0127], ["S", 0.9773, 0.196, 0.1279], ["Mo", 0.4774, 0.8623, 0.0702], ["S", 0.1437, 0.5292, 0.0131], ["S", 0.1441, 0.5299, 0.1279], ["Mo", 0.4768, 0.3623, 0.07], ["S", 0.1438, 0.0293, 0.0127], ["S", 0.1437, 0.0293, 0.1271], ["Mo", 0.6435, 0.6957, 0.0701], ["S", 0.3103, 0.3629, 0.0126], ["S", 0.3105, 0.3625, 0.1277], ["Mo", 0.8109, 0.0294, 0.0704], ["S", 0.4768, 0.6952, 0.0128], ["S", 0.4775, 0.696, 0.1279], ["Mo", 0.6441, 0.1964, 0.0707], ["S", 0.3111, 0.8627, 0.0125], ["S", 0.3113, 0.8627, 0.1275], ["Mo", 0.8106, 0.5294, 0.0704], ["S", 0.4778, 0.1959, 0.0127], ["S", 0.4767, 0.1959, 0.1278], ["Mo", 0.9768, 0.8621, 0.07], ["S", 0.644, 0.5292, 0.0126], ["S", 0.6428, 0.5286, 0.1273], ["Mo", 0.9767, 0.3624, 0.0706], ["S", 0.6444, 0.0302, 0.0131], ["S", 0.644, 0.029, 0.1279], ["O", 0.0997, 0.2729, 0.8512], ["Er", 0.176, 0.5888, 0.2968], ["O", 0.7869, 0.0603, 0.7433], ["O", 0.0836, 0.328, 0.5378], ["Si", 0.6268, 0.9529, 0.7582], ["O", 0.6791, 0.2864, 0.7287], ["Si", 0.1843, 0.3382, 0.797], ["Si", 0.3171, 0.5804, 0.6132], ["O", 0.1761, 0.6018, 0.3743], ["O", 0.7141, 0.536, 0.6115], ["Si", 0.9492, 0.9856, 0.4088], ["Si", 0.0276, 0.4017, 0.575], ["Si", 0.8224, 0.8452, 0.3108], ["Si", 0.2258, 0.0828, 0.3635], ["O", 0.7699, 0.6855, 0.3331], ["O", 0.5873, 0.8031, 0.7364], ["O", 0.6893, 0.8424, 0.2845], ["Er", 0.9016, 0.931, 0.5471], ["Si", 0.5237, 0.1561, 0.7333], ["O", 0.4827, 0.0119, 0.4004], ["Si", 0.9156, 0.2927, 0.2898], ["Si", 0.0361, 0.9383, 0.7692], ["O", 0.2744, 0.409, 0.383], ["O", 0.6624, 0.1695, 0.5765], ["O", 0.5239, 0.0061, 0.7361], ["Er", 0.2767, 0.2567, 0.5499], ["O", 0.439, 0.7172, 0.5816], ["O", 0.622, 0.5683, 0.4195], ["O", 0.3973, 0.7058, 0.2972], ["O", 0.8478, 0.289, 0.8006], ["O", 0.3357, 0.4494, 0.5941], ["O", 0.0329, 0.9888, 0.7112], ["Si", 0.1006, 0.8614, 0.2834], ["Er", 0.538, 0.8243, 0.6591], ["Er", 0.8228, 0.5111, 0.2896], ["O", 0.8631, 0.7956, 0.4208], ["O", 0.9629, 0.8824, 0.2797], ["Si", 0.526, 0.805, 0.8513], ["O", 0.6953, 0.7584, 0.5214], ["O", 0.3716, 0.1275, 0.589], ["O", 0.8696, 0.9918, 0.459], ["Si", 0.7874, 0.4135, 0.4257], ["O", 0.5187, 0.9044, 0.476], ["O", 0.22, 0.4993, 0.795], ["O", 0.7317, 0.1617, 0.4545], ["Er", 0.7105, 0.7016, 0.7836], ["O", 0.0915, 0.6445, 0.8242], ["Si", 0.55, 0.8376, 0.313], ["O", 0.6762, 0.7398, 0.6308], ["O", 0.7348, 0.4308, 0.4791], ["O", 0.065, 0.3421, 0.3226], ["O", 0.4231, 0.1399, 0.6867], ["O", 0.0588, 0.7018, 0.2964], ["O", 0.0393, 0.7949, 0.7621], ["O", 0.4508, 0.1746, 0.782], ["O", 0.9654, 0.7709, 0.5355], ["Er", 0.563, 0.5959, 0.5682], ["Si", 0.0952, 0.5533, 0.4271], ["Er", 0.4518, 0.9626, 0.5501], ["Er", 0.5035, 0.3308, 0.4513], ["O", 0.2335, 0.8374, 0.5434], ["Si", 0.8451, 0.3549, 0.7474], ["O", 0.8338, 0.6318, 0.8207], ["O", 0.5958, 0.3492, 0.2924], ["O", 0.1538, 0.4603, 0.4554], ["O", 0.7248, 0.6295, 0.7106], ["O", 0.0659, 0.2257, 0.761], ["O", 0.9323, 0.4701, 0.5574], ["Er", 0.5588, 0.1621, 0.3363], ["O", 0.3255, 0.3258, 0.7962], ["Si", 0.3003, 0.4663, 0.4404], ["Er", 0.9429, 0.1575, 0.6875], ["Si", 0.133, 0.2769, 0.3606], ["O", 0.9357, 0.4151, 0.4286], ["O", 0.8859, 0.1549, 0.2591], ["O", 0.116, 0.0605, 0.5167], ["Er", 0.1289, 0.8833, 0.4864], ["Er", 0.0568, 0.7, 0.5866], ["Si", 0.0422, 0.9328, 0.6565], ["O", 0.1861, 0.928, 0.6471], ["O", 0.7411, 0.0286, 0.639], ["O", 0.1438, 0.7043, 0.4505], ["O", 0.9159, 0.524, 0.7502], ["O", 0.3533, 0.6248, 0.669], ["Si", 0.9647, 0.6431, 0.7917], ["Er", 0.938, 0.216, 0.4748], ["O", 0.7977, 0.6003, 0.2288], ["O", 0.1929, 0.5316, 0.8867], ["Si", 0.3274, 0.1819, 0.8109], ["O", 0.6454, 0.3021, 0.3997], ["O", 0.0141, 0.0325, 0.6208], ["O", 0.1758, 0.0502, 0.7976], ["O", 0.7893, 0.2837, 0.3218], ["O", 0.1731, 0.174, 0.3315], ["O", 0.9303, 0.7651, 0.6443], ["O", 0.4272, 0.9421, 0.6305], ["Er", 0.6926, 0.3746, 0.5572], ["O", 0.9283, 0.3296, 0.7043], ["O", 0.9284, 0.2734, 0.6132], ["O", 0.6324, 0.9543, 0.8191], ["O", 0.8462, 0.5536, 0.3883], ["O", 0.8734, 0.9594, 0.3552], ["O", 0.3663, 0.7566, 0.8331], ["Si", 0.7826, 0.1334, 0.5928], ["Er", 0.8859, 0.1261, 0.8147], ["O", 0.974, 0.4395, 0.2596], ["O", 0.3482, 0.1752, 0.8698], ["Si", 0.216, 0.6118, 0.8331], ["O", 0.3188, 0.3546, 0.4726], ["O", 0.1546, 0.5449, 0.601], ["Er", 0.6473, 0.7834, 0.4502], ["O", 0.5492, 0.9805, 0.3036], ["O", 0.568, 0.8141, 0.3724], ["O", 0.1869, 0.9124, 0.2321], ["Er", 0.3787, 0.7869, 0.4065], ["O", 0.4154, 0.6303, 0.446], ["O", 0.4835, 0.123, 0.4878], ["O", 0.5111, 0.3881, 0.5337], ["O", 0.2141, 0.9613, 0.3264], ["O", 0.5483, 0.8578, 0.9085], ["O", 0.025, 0.1792, 0.4041], ["O", 0.5751, 0.6955, 0.8409], ["O", 0.8268, 0.0822, 0.5436], ["O", 0.8957, 0.9201, 0.795], ["Si", 0.7536, 0.6584, 0.6539], ["Si", 0.5654, 0.0639, 0.4525], ["Si", 0.7705, 0.6478, 0.3918], ["O", 0.1083, 0.9985, 0.4083], ["Si", 0.3574, 0.0407, 0.6386], ["O", 0.378, 0.1813, 0.385], ["H", 0.7917, 0.0754, 0.2606], ["H", 0.1525, 0.9483, 0.2066], ["H", 0.532, 0.3757, 0.2787], ["H", 0.7817, 0.6678, 0.2122], ["H", 0.5064, 0.9128, 0.9181], ["H", 0.1706, 0.5677, 0.9154], ["H", 0.1246, 0.3476, 0.8756], ["H", 0.4323, 0.2503, 0.8839]]}, "definitions": "The barrier for holes is the channel's valence edge less the insulator's, and that for electrons is the insulator's conduction edge less the channel's. By our own rule, the glass's valence edge passes over one filled level for every 20 anions, which in oxides usually puts it 0.2 to 0.7 eV under the highest, and with nitrogen can put it further. Its conduction edge passes over up to as many empty levels that are spread over fewer than ten atoms.", "run_times": ["r²SCAN and HSE06 on the channel in our DFT code, 2 runs (3 to 12 atoms): 8 to 30 s each on 16 vCPUs (AMD EPYC, Intel Xeon).", "melt, quench and vibrations of the glass with PET-MAD, 6 runs (112 atoms): 2,034 to 2,403 s each on 4 vCPUs (AMD EPYC).", "r²SCAN relaxation of the glass in our DFT code, 6 runs (112 atoms): 150 to 847 s each on 16 vCPUs (AMD EPYC, Intel Xeon).", "levels of the glass in our DFT code, once with HSE06 and twice with dielectric-dependent PBE0, 6 runs (112 atoms): 226 to 433 s each on 16 vCPUs (AMD EPYC).", "melt and quench of the film with PET-MAD, 16 runs (138 atoms): 1,962 to 2,757 s each on 4 vCPUs (AMD EPYC).", "relaxation of the sheet on the film with PET-MAD and D3, 16 runs (174 atoms): 314 to 803 s each on 4 vCPUs (AMD EPYC, Intel Xeon).", "r²SCAN+rVV10 relaxation of the stack in our DFT code, 16 runs (174 atoms): 73 to 427 s each on 16 vCPUs (AMD EPYC, Intel Xeon)."]}